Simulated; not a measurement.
{"formula": "KMnF3", "space_group": "Pm-3m", "property": "relaxed structure and ground state", "method": {"name": "BEEF-vdW", "program": "VASP 6.6.1", "in_general": "The crystal is relaxed with density functional theory in VASP, a plane-wave PAW code, using BEEF-vdW, a nonlocal van der Waals functional that was trained on molecules, solids and surfaces, with spin. DFT starts from a learned potential's guess (PET-MAD or PET-OMat) where that lies near the starting structure, and from the starting structure too where the guess goes far. A few collinear magnetic orders are tried wherever a moment survives, and the relaxation keeps the starting symmetry unless such an order lowers it. All this is at 0 K, for perfectly ordered crystals, without zero-point energy, spin–orbit coupling or a Hubbard U. VASP gives the energies, forces and stresses, and our own optimiser moves the atoms and the cell, with the stress corrected for the finite cutoff."}, "structure": {"cell": {"a": 4.3}, "sites": [["K", "1a", 0, 0, 0], ["Mn", "1b", 0.5, 0.5, 0.5], ["F", "3c", 0, 0.5, 0.5]], "relaxed_in": "BEEF-vdW", "starting_structure": "a measured one from the Crystallography Open Database", "before_relaxation": {"space_group": "Pm-3m", "cell": {"a": 4.189}, "sites": [["K", "1a", 0, 0, 0], ["Mn", "1b", 0.5, 0.5, 0.5], ["F", "3c", 0, 0.5, 0.5]]}}, "values": {"volume_Å3_per_atom": 15.9, "density_g_per_cm3": 3.15, "formation_energy_eV_per_atom": -2.802, "band_gap_eV": 3.06, "least_direct_gap_eV": 3.18, "magnetic_order": "antiferromagnetic", "net_spin_moment_μB_per_formula_unit": 0.0, "largest_atomic_spin_moment_μB": 4.22}, "measured": ["Measured at 298 K: a = 4.189 Å (Ivanov et al., Acta Crystallographica B, 2004; COD 2102562). The relaxed volume is 8.2% larger."], "notes_on_the_results": {"notes": ["Relaxed KMnF₃: space group Pm-3m, 5 atoms in the primitive cell, 15.90 Å³ per atom, 3.15 g/cm³", "Neighbours: K has 12 F at 3.04 Å [KF₁₂ cuboctahedron]. Mn has 6 F at 2.15 Å [MnF₆ octahedron]. F has 2 Mn at 2.15 Å (180° apart) and 4 K at 3.04 Å. The shortest K–Mn distance is 3.72 Å.", "Formation energy: −2.802 eV per atom, from bcc K (space group Im-3m), α-Mn (space group I-43m, taken as ferrimagnetic, unlike the real metal) and F₂ molecules.", "Magnetism: antiferromagnetic, with no net moment. Spins are opposed in all of the Mn–Mn pairs at 4.30 Å and in none at 6.08 Å. The spins form alternating (111) layers, 2.5 Å apart. The pairs that F bridges at over 140° are Mn–F–Mn at 4.30 Å (180°), all opposed. The moments within atomic spheres, whose radii are about 0.4 of each atom's shortest bond and so grow with it, are Mn ±4.22 μB.", "This is the lowest state found from four collinear starts. On the structure relaxed from parallel spins, rougher runs with fewer k-points give the states these energies in meV per Mn, by the share of Mn–Mn pairs that are opposed: this order (all at 4.30 Å), −48; 2/3 at 4.30 Å, −33; 1/3 at 4.30 Å, −17.9; parallel, 0. With the full k-points, and relaxed only where that promised a gain, this state lies 51 meV per Mn below parallel spins. This order promised next to none, so its structure is the one to which the parallel start relaxed.", "Band gap (BEEF-vdW): 3.06 eV, indirect. The least direct gap is 3.18 eV. That is in the zone of the magnetic cell, which is twice as large as the crystal's primitive cell and folds its bands."]}, "run_times": {"this_calculation": ["VASP, BEEF-vdW single point, 8 runs (spin-polarised): from 16 s (5 atoms, 54 k-points, light settings) to 60 s (10 atoms, 5×5×5 k-mesh) on 16 vCPUs, summing to 4.1 min.", "The learned potential PET-OMat, finite-difference Hessian to precondition DFT's relaxation (5 atoms): 10 s on 4 vCPUs (AMD EPYC).", "VASP, BEEF-vdW relaxation (5 atoms, 54 k-points, spin-polarised, 3 steps): 57 s on 16 vCPUs (AMD EPYC).", "VASP, BEEF-vdW single point with band energies (10 atoms, 5×5×5 k-mesh, bands at 45 k-points, spin-polarised): 2.1 min on 16 vCPUs (Intel Xeon).", "Together these used 1.9 vCPU-hours."]}}